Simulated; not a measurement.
{"formula": "Y2IrAgGa4", "space_group": "Amm2", "property": "optical response and colour of a metal", "method": {"name": "r²SCAN", "program": "dft", "known_error": "In our tests on 21 metals, its reflectance near 633 nm missed the measured one by 4 percentage points in the median, but by 19 to 28 in copper, TiN and AuAl₂, and in an earlier test by 38 in VN."}, "notes": ["The spectrum is that of independent particles, without local fields or spin–orbit coupling. The free electrons' damping isn't calculated, but taken as 0.1 eV. The transitions between bands are smeared by 0.1 eV, and their lifetimes, which would smooth peaks and dips, are left out.", "A reflectance is a flat surface's at normal incidence, and the colour is that of its mirror reflection in daylight. They and ε are means over polarisations. The film is free-standing and has that mean ε, and the sunlight is AM1.5G. The sphere is far smaller than the wavelength, and a value for a range is a mean over photon energy. The dip is the lowest clear local minimum from 390 to 750 nm, and its place is only rough.", "The lowest plasmon is taken as the first energy at which ε₁ rises through zero with an ε₂ under 2, or under 5 if that zero is sharp. The strongest peak of energy loss can lie far higher. Over 8 eV ε₁ often grazes zero, so the plasmon can be many eV wide, and another zero could have counted. Its energy hasn't been tested against measurement."], "values": {"unscreened_plasma_energy_of_free_electrons_eV": 3.8, "least_unscreened_plasma_energy_over_polarisations_eV": 3.1, "polarisation_of_plasmon_and_onset": "along b", "lowest_plasmon_eV": 14.32, "interband_onset_eV": null, "reflectance_percent": {"450 nm": 45, "550 nm": 51, "633 nm": 51, "650 nm": 51}, "permittivity_at_633_nm": {"ε1": 2.1, "ε2": 19}, "dip_in_reflectance": {"wavelength_nm": 460, "reflectance_percent": 45}, "interband_ε2": {"0.5 eV": 38, "0.75 eV": 29, "1 eV": 26, "1.25 eV": 29, "1.5 eV": 24, "2 eV": 19, "3 eV": 16, "5 eV": 9.7}, "colour_CIELAB": {"L*": 76, "a*": 0, "b*": 5, "C*": 5}, "sunlight_absorbed_by_an_opaque_piece_percent": 46, "daylight_through_a_10_nm_film_percent": 26, "width_of_hyperbolic_range_eV": 0.0, "absorption_of_a_small_sphere_in_water_um2_per_um3": {"400 to 700 nm": 15, "700 to 1350 nm": 5.6}, "mean_interband_ε2_from_800_to_2500_nm": 28}, "structure": {"cell": {"a": 6.626, "b": 4.389, "c": 10.216}, "sites": [["Y", "2a", 0, 0, 0], ["Y", "2b", 0.5, 0, 0.1731], ["Ir", "2a", 0, 0, 0.2877], ["Ag", "2b", 0.5, 0, 0.8829], ["Ga", "4c", 0.1915, 0, 0.7134], ["Ga", "4c", 0.3, 0, 0.4568]], "relaxed_in": "r²SCAN", "starting_structure": "a calculated one from the Open Quantum Materials Database"}, "ground_state": {"method": "r²SCAN", "program": "dft", "energy_above_hull_meV_per_atom": 42, "magnetic_order": "none"}, "notes_on_the_results": {"notes": ["The free electrons' plasma energy is 3.80 eV (3.1 along a, 4.6 along b and 3.5 along c). The plasmon is given for light polarised along b, where the crystal conducts best. That polarisation's ε₁ first rises through zero at 1.35 eV, but with an ε₂ of 17 that is too damped to count as a plasmon. The lowest zero that is sharp, or has little loss, is the plasmon at 14.32 eV.", "For light polarised along b, the ε₂ of the transitions between bands is already over 1 at 0.3 eV, the lowest energy that is looked at, so no onset is given. A clear window, in which it stays under 1 just above the plasmon, is looked for only where the plasmon lies under 5 eV.", "At 633 nm, depending on the polarisation, it reflects 56% along a, 50% along b and 46% along c, a contrast of 10 points.", "The absorption of a small sphere of it in water has no strong, clear peak between 0.5 and 5 eV, but rises to 57 μm² per μm³ by 5 eV. The sphere's plasmon needs ε₁ near −3.5 and a small ε₂.", "From 3.06 eV to 4.69 eV, ε₁ is negative for one polarisation and positive for another, and that is the widest of several such stretches. But to count as hyperbolic it has to be larger in size than ε₂ in both, and no such range is 0.05 eV wide. Within that stretch it comes nearest at 3.78 eV, where ε is −3.1 + 13i along a, 4.8 + 12i along b and −5.0 + 12i along c."]}, "run_times": {"this_property": ["r²SCAN single point with independent-particle optics (8 atoms, 480 k-points, 240-point k-mesh for the optics, 115 bands, k·p interpolation between the k-points): 1.7 min on 4 vCPUs (AMD EPYC)."]}}